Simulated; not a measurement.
{"subject": "Segregation of W in place of Al to the coincidence interface of Al-terminated θ-CuAl2(001) with Ti(0001)", "series": ["Guests in place of Al at the coincidence interface of Al-terminated θ-CuAl2(001) with Ti(0001), in which the guest changes", "W in place of Al at the interfaces of CuAl2 (θ phase), in which the other material or the faces that meet changes"], "method": "Plane-wave PAW r²SCAN, at a cutoff of 450 eV, with no spin–orbit coupling, zero-point energy or entropy. The periodic cell has 150 sites and one guest for every 1.08 nm² of the interface, 8.5 Å from its images. Its size is fixed, and its second interface, whose atoms are held, is 12.4 Å away across the CuAl2. The learned potential PET-MAD proposed forms at the interface from 99 starts. r²SCAN relaxed 8 of those forms, mostly the likeliest to be lowest. The perfect crystal, in a cell of 96 sites, was searched likewise. Throughout, the perfect crystal included, the guest replaces one Al atom. It may prefer another sort of site, which isn't compared here. A guest beside a vacancy wasn't tried, and a large one may lie lower there. Nor was it tried on the sites of the Ti or inside that, where it may lie lower. Relaxations ran to 0.015 eV/Å, looser than the program's default, on 4 k-points with a Gaussian smearing of 0.25 eV. Each energy is a single point on 26 k-points, at a smearing of 0.15 eV, with a search for lower electronic states, extrapolated to no smearing. In those the program solves a few k-points and interpolates to the rest, which isn't its default, and the search's trials take a coarser mesh. The other cells' meshes are about as dense. The other methods are such single points on r²SCAN's lowest structures, scaled to their own volume of CuAl2: PBEsol (360 eV, lengths × 1.0011) and RPBE (360 eV, lengths × 1.0199). Neighbours are an element's atoms up to 1.25 times as far as its nearest. A Bader charge is left out where the program warned that the basins are ill-defined. A segregation energy is a form's energy less that of the guest's lowest form in the perfect crystal, so a negative one means that the interface binds it. Whether the guest would dissolve or precipitate isn't tested.", "known_errors": "In our tests on 6 cases at interfaces, twice the area moved the lowest segregation energy by 0.04 eV on average (8% of the mean size, and at most 0.11 eV), and the change in the work of separation by 0.07 eV on average (8% of the mean size, and at most 0.18 eV). Harder searches on other potentials found a form over 0.05 eV lower, in the bulk or at the interface, in none of 20 random cases, and on the faces in 4 of 20. None of those tests had a compound wire or SiO2. ", "lab_check": "Too few measurements could be compared to pass or fail our segregation energies at interfaces. Against the only one, a loosely measured enthalpy at Al's interface with Al₂O₃, r²SCAN bound the guest too weakly, by 57% of the measured size.", "clean_interface": {"method": "r²SCAN", "surface_cells_of_wire_and_partner": [3, 15], "angle_between_their_shortest_lattice_vectors_deg": 15.0, "wire_strain_percent": 0, "partner_principal_strains_percent": [0.1, -3.6], "wire_thickness_A": 12.4, "partner_thickness_A": 9.3, "wire_atoms_in_a_full_layer": 18, "wire_atoms_added_at_the_interface": 0, "wires_outer_layers": [{"atoms": 18, "spacing_from_the_partners_first_layer_A": 2.48}], "pairs_across_the_interface": {"Al-Ti": {"shortest_A": 2.63, "within_3.37_A": {"pairs_per_nm2": 43.5, "mean_A": 2.87}}, "Cu-Ti": {"shortest_A": 2.8, "within_3.5_A": {"pairs_per_nm2": 5.6, "mean_A": 2.9}}}, "work_of_separation_J_m2": 3.29, "parted_face": "The faces keep the interface's own arrangement or number of atoms, so they aren't both perfect.", "work_of_adhesion_against_a_perfect_face_J_m2": 3.26, "work_of_parting_one_layer_within_the_wire_J_m2": 2.17, "partner": "Every layer of it has distorted, by 0.51 to 0.76 Å.", "doubts": ["Some of these results are doubtful; see the notes after them."], "found_by": "learned potentials' searches over translations and the number of the wire's formula units, with the lowest forms relaxed in r²SCAN. The orientation and termination were chosen, and the interface was kept sharp.", "notes_on_the_results": {"doubts": ["It has an electronic state 0.10 eV a cell below the one in which it was relaxed."]}}, "doubts": ["Some of these results are doubtful; see the notes after them."], "in_the_perfect_crystal": [{"form": "in place of Al", "r²SCAN": {"site_without_the_guest": {"neighbours": "4 Cu at a mean 2.56 Å and 11 Al at a mean 3.04 Å", "Voronoi_volume_A3": 15.6}, "guest_off_that_site_A": 0.32, "guest_to_neighbours_A": {"Al": [2.56, 2.88, 2.89, 2.89, 2.89, 2.9, 2.9, 3.02, 3.02], "Cu": [2.71, 2.71, 2.72, 2.72]}, "guest_Voronoi_volume_A3": 15.6, "largest_move_of_the_host_A": 0.18, "guest_Bader_charge_e": -0.92, "guest_Hirshfeld_moment_muB": 0.0}, "PBEsol": {"guest_Hirshfeld_moment_muB": 0.0}, "RPBE": {"guest_Hirshfeld_moment_muB": 0.0}}], "at_the_interface": [{"form": "in place of Al, 1.3 Å from the plane", "such_places_per_nm2": 0.93, "r²SCAN": {"site_without_the_guest": {"neighbours": "2 Cu at a mean 2.60 Å, 3 Ti at a mean 2.81 Å and 6 Al at a mean 2.86 Å", "Voronoi_volume_A3": 16.1}, "guest_to_neighbours_A": {"Ti": [2.51, 2.86, 2.94], "Al": [2.61, 2.67, 2.72, 2.76, 2.95, 2.96], "Cu": [2.76, 2.82, 3.04]}, "guest_Voronoi_volume_A3": 15.3, "largest_move_of_the_host_A": 0.28, "guest_Hirshfeld_moment_muB": 0.11, "segregation_energy_eV": -0.86}, "PBEsol": {"guest_Hirshfeld_moment_muB": 0.0}, "RPBE": {"guest_Hirshfeld_moment_muB": 0.0}}, {"form": "in place of Al, 1.2 Å from the plane", "such_places_per_nm2": 0.93, "r²SCAN": {"site_without_the_guest": {"neighbours": "2 Cu at a mean 2.64 Å, 4 Ti at a mean 2.94 Å and 6 Al at a mean 2.87 Å", "Voronoi_volume_A3": 16.1}, "guest_to_neighbours_A": {"Ti": [2.51, 2.89, 2.99, 3.03], "Al": [2.61, 2.68, 2.71, 2.75, 2.93, 3.0], "Cu": [2.78, 2.82, 3.06]}, "guest_Voronoi_volume_A3": 15.4, "largest_move_of_the_host_A": 0.23, "guest_Hirshfeld_moment_muB": 0.03, "segregation_energy_eV": -0.79}}, {"form": "in place of Al, 1.1 Å from the plane", "such_places_per_nm2": 0.93, "r²SCAN": {"site_without_the_guest": {"neighbours": "2 Cu at a mean 2.60 Å, 4 Ti at a mean 2.96 Å and 7 Al at a mean 2.92 Å", "Voronoi_volume_A3": 16.0}, "guest_to_neighbours_A": {"Ti": [2.57, 2.87, 2.94], "Al": [2.65, 2.67, 2.69, 2.69, 2.84, 3.06], "Cu": [2.66, 2.89, 3.26]}, "guest_Voronoi_volume_A3": 15.5, "largest_move_of_the_host_A": 0.27, "guest_Hirshfeld_moment_muB": 0.01, "segregation_energy_eV": -0.62}}, {"form": "in place of Al, 1.0 Å from the plane", "such_places_per_nm2": 0.93, "r²SCAN": {"site_without_the_guest": {"neighbours": "2 Cu at a mean 2.52 Å, 4 Ti at a mean 2.87 Å and 6 Al at a mean 2.86 Å", "Voronoi_volume_A3": 15.4}, "guest_off_that_site_A": 0.36, "guest_to_neighbours_A": {"Ti": [2.57, 2.76, 2.97], "Cu": [2.65, 2.67], "Al": [2.68, 2.74, 2.77, 2.81, 2.93, 3.01, 3.14, 3.25]}, "guest_Voronoi_volume_A3": 15.4, "largest_move_of_the_host_A": 0.32, "guest_Hirshfeld_moment_muB": 0.05, "segregation_energy_eV": -0.48}}, {"form": "in place of Al, 1.0 Å from the plane", "such_places_per_nm2": 0.93, "r²SCAN": {"site_without_the_guest": {"neighbours": "2 Cu at a mean 2.56 Å, 6 Al at a mean 2.94 Å and 4 Ti at a mean 2.91 Å", "Voronoi_volume_A3": 16.4}, "guest_off_that_site_A": 0.42, "guest_to_neighbours_A": {"Al": [2.61, 2.61, 2.78, 2.86, 2.95, 2.97, 3.04], "Cu": [2.71, 2.77], "Ti": [2.74, 2.81, 2.9, 3.33, 3.36]}, "guest_Voronoi_volume_A3": 15.6, "largest_move_of_the_host_A": 0.6, "guest_Hirshfeld_moment_muB": 0.02, "segregation_energy_eV": -0.35}}, {"form": "in place of Al, 3.4 Å from the plane", "such_places_per_nm2": 0.93, "r²SCAN": {"site_without_the_guest": {"neighbours": "4 Cu at a mean 2.64 Å and 11 Al at a mean 3.01 Å", "Voronoi_volume_A3": 15.7}, "guest_to_neighbours_A": {"Al": [2.62, 2.67, 2.78, 2.88, 2.92, 2.94, 2.97, 2.98, 3.04, 3.14, 3.17], "Cu": [2.68, 2.71, 2.79, 2.82]}, "guest_Voronoi_volume_A3": 15.2, "largest_move_of_the_host_A": 0.16, "guest_Hirshfeld_moment_muB": 0.09, "segregation_energy_eV": -0.21}}, {"form": "in place of Al, 1.1 Å from the plane (the roomiest site)", "such_places_per_nm2": 0.93, "r²SCAN": {"site_without_the_guest": {"neighbours": "2 Cu at a mean 2.51 Å, 4 Al at a mean 2.81 Å and 4 Ti at a mean 2.92 Å", "Voronoi_volume_A3": 16.6}, "guest_off_that_site_A": 0.57, "guest_to_neighbours_A": {"Al": [2.5, 2.72, 2.77, 2.91], "Ti": [2.56, 2.65, 3.08], "Cu": [2.69, 2.71]}, "guest_Voronoi_volume_A3": 16.2, "largest_move_of_the_host_A": 0.58, "guest_Hirshfeld_moment_muB": 0.01, "segregation_energy_eV": -0.13}}, {"form": "in place of Al, 1.0 Å from the plane (the tightest site)", "such_places_per_nm2": 0.93, "r²SCAN": {"site_without_the_guest": {"neighbours": "2 Cu at a mean 2.48 Å, 6 Al at a mean 2.84 Å and 4 Ti at a mean 2.75 Å", "Voronoi_volume_A3": 14.2}, "guest_to_neighbours_A": {"Cu": [2.54, 2.62], "Ti": [2.63, 2.64, 2.73, 2.81], "Al": [2.68, 2.7, 2.72, 2.77, 2.81, 3.21]}, "guest_Voronoi_volume_A3": 14.2, "largest_move_of_the_host_A": 0.14, "guest_Hirshfeld_moment_muB": 0.0, "segregation_energy_eV": -0.06}}], "lowest_form": {"segregation_energy_eV": {"r²SCAN": -0.86, "PBEsol": -0.87, "RPBE": -0.85}, "agreement": "The methods agree on the sign. In r²SCAN, PBEsol and RPBE the interface binds the guest. They span 0.02 eV, or 2% of the largest."}, "cohesion": {"method": "The cell is parted between its two materials by 13 Å of vacuum, with a dipole correction, and relaxed. The change in the work of separation is the guest's energy on the faces less that in its lowest form at the interface (Rice and Wang's measure), so a positive one strengthens it and a negative one embrittles it. This is ideal brittle parting, with no plasticity, and it matters only as far as the guest gathers there. r²SCAN relaxed 7 of the potential's forms on the faces. The two materials stay joined at the cell's second interface.", "lab_check": "This sort missed its lab check, of the sign of a guest's effect on adhesion. With the guest in the lowest form that counted on either face, r²SCAN (in some cases r²SCAN+rVV10) had the right sign in 12 of 13 cases where it lowers a measured adhesion, and in 6 of 11 where it raises one (3 of 11 before we found values on oxides' faces unsound, and stopped counting them). With the guest kept on the wire's face those were 9 of 13 and 9 of 11. Most of the measurements are loose, and a bare face can be far more reactive than a real one.", "doubts": ["Some of these results are doubtful; see the notes after them."], "with_the_guest_on_the_face_of_the_wire": {"form": "in place of Al, 2.3 Å beneath the outermost plane of the face of CuAl2", "r²SCAN": {"site_without_the_guest": {"neighbours": "4 Cu at a mean 2.58 Å and 11 Al at a mean 3.00 Å", "Voronoi_volume_A3": 15.1}, "guest_to_neighbours_A": {"Al": [2.61, 2.75, 2.75, 2.87, 2.89, 2.94, 2.94, 3.05, 3.07, 3.16, 3.16], "Cu": [2.65, 2.65, 2.7, 2.71]}, "guest_Voronoi_volume_A3": 14.9, "largest_move_of_the_host_A": 0.16, "guest_Hirshfeld_moment_muB": 0.01, "change_in_work_function_eV": 0.14, "segregation_energy_eV": 0.15}, "PBEsol": {"guest_Hirshfeld_moment_muB": 0.0}, "RPBE": {"guest_Hirshfeld_moment_muB": 0.0}, "change_in_work_of_separation_eV_per_guest": {"r²SCAN": 1.0, "PBEsol": 0.98, "RPBE": 0.97}, "at_this_coverage": {"r²SCAN": {"J_m2": 0.15, "percent_of_the_clean_work": 4.5}}, "agreement": "The methods agree on the sign. In r²SCAN, PBEsol and RPBE it raises the work of separation of the interface. They span 0.03 eV, or 3% of the largest."}, "with_the_guest_on_the_face_of_the_other_material": {"form": "1.2 Å beyond the outermost plane of the face of Ti, with one Al site left empty on the other face", "r²SCAN": {"site_without_the_guest": {"neighbours": "2 Cu at a mean 2.46 Å and 8 Al at a mean 3.00 Å"}, "guest_to_neighbours_A": {"Ti": [2.3, 2.77, 2.86]}, "largest_move_of_the_host_A": 0.53, "guest_Hirshfeld_moment_muB": 0.89, "change_in_work_function_eV": -0.1, "segregation_energy_eV": 1.52}, "PBEsol": {"guest_Hirshfeld_moment_muB": 0.12}, "RPBE": {"guest_Hirshfeld_moment_muB": 0.18}, "change_in_work_of_separation_eV_per_guest": {"r²SCAN": 2.38, "PBEsol": 2.55, "RPBE": 2.16}, "at_this_coverage": {"r²SCAN": {"J_m2": 0.35, "percent_of_the_clean_work": 10.7}}, "agreement": "The methods agree on the sign. In r²SCAN, PBEsol and RPBE it raises the work of this parting, which isn't the easiest. They span 0.39 eV, or 15% of the largest."}, "notes_on_the_results": {"doubts": ["In r²SCAN, PBEsol and RPBE, on the faces, the cell without the guest is magnetic, and the guest can change its moments.", "The clean CuAl2 parts more easily within itself, so this isn't where the joint would break, and its own atoms may also gain by staying on the other face.", "So its faces are metastable, and the value of a guest that disturbs them is unsure by up to about 0.3 eV."]}}, "structure": {"about": "The lowest form at the interface, relaxed in r²SCAN, in Å, from the guest outwards. The interface is normal to z.", "cell": [[6.001, 6.001, 0.0], [-12.001, 6.001, 0.0], [-1.724, -0.366, 21.631]], "atoms": "W 0.00 0.00 0.00; Ti 0.02 -1.64 1.91; Al -1.52 2.10 0.33; Al -1.14 -0.60 -2.34; Al 0.62 1.46 -2.21; Al 1.31 2.40 0.32; Cu -0.21 -2.61 -0.86; Cu 2.62 0.52 -0.89; Ti 2.22 0.24 1.78; Ti -0.17 1.43 2.56; Al 1.62 -1.42 -2.01; Al -2.25 -1.91 0.17; Cu -2.87 0.40 -0.93; Ti -2.53 0.08 1.91; Al 1.93 -3.29 0.14; Cu -0.34 3.81 -0.97; Al 3.85 -1.53 0.16; Al -2.35 2.62 -2.26; Cu -0.22 -2.59 -3.40; Cu 2.73 0.47 -3.35; Ti 2.91 -2.47 2.62; Al 0.71 -0.51 -4.57; Cu -3.20 0.47 -3.35; Ti -2.82 2.75 2.60; Al -4.28 2.01 0.43; Al -4.68 -0.77 0.25; Ti -0.73 4.34 1.85; Cu -0.27 3.52 -3.36; Al 4.67 1.37 0.22; Ti 0.52 -0.06 4.89; Al -1.16 1.43 -4.57; Ti -1.59 -1.57 4.42; Al -4.11 -1.63 -2.25; Ti 0.66 -4.37 2.28; Al 3.78 2.43 -2.18; Al 0.71 -4.57 -2.12; Al -2.79 4.41 0.15; Ti -4.09 -2.18 2.49; Al 4.77 -0.47 -2.16; Ti -2.50 1.00 4.59; Ti 0.90 -2.67 4.52; Al -2.29 -1.63 -4.60; Ti 4.84 -0.32 2.37; Ti 4.06 2.31 2.76; Al 3.70 -3.39 -2.10; Ti 2.05 2.08 4.59; Al 1.78 2.53 -4.54; Ti 3.16 -0.40 4.49; Ti -0.35 3.32 4.52; Al -5.15 1.41 -2.16; Ti -5.34 0.44 2.61; Al 1.80 -3.46 -4.57; Al 3.73 -1.55 -4.53; Cu 2.79 -5.44 -0.87; Cu -0.22 -2.57 -5.82; Cu 2.77 0.46 -5.76; Ti 3.40 -5.17 1.98; Cu 5.88 -2.64 -0.84; Ti -4.19 -1.14 4.91; Cu -3.22 0.47 -5.74; Al -4.26 4.55 -2.18; Al -4.19 2.53 -4.54; Ti 5.65 -2.96 1.98; Al 6.69 -0.48 0.29; Cu -0.27 3.50 -5.74; Al 4.78 1.41 -4.60; Al -2.34 4.47 -4.59; Al -6.80 0.94 0.03; Cu 2.72 -5.45 -3.35; Al -5.29 -0.44 -4.54; Ti -2.94 3.68 5.20; Al -1.20 -0.52 -6.90; Ti -0.81 1.51 6.82; Ti -4.95 2.19 4.55; Ti -4.25 4.89 2.84; Al 0.72 1.49 -6.89; Cu 5.76 -2.52 -3.29; Ti 2.11 -5.10 4.60; Al 1.86 -1.59 -6.85; Ti 4.31 -3.63 4.71; Ti 0.13 -1.83 7.12; Ti -2.37 -0.65 6.97; Ti 5.40 1.12 4.93; Ti 2.40 0.47 7.07; Ti 5.76 -1.48 4.63; Ti 2.79 -2.20 6.68; Al -7.22 -0.34 -2.35; Ti -2.04 -3.32 6.57; Al -2.30 2.50 -6.93; Ti 1.37 2.99 7.10; Al 6.69 -0.44 -4.54; Ti -3.51 1.76 7.17; Al -4.25 -1.55 -6.88; Al 3.69 2.54 -6.96; Ti -1.10 4.19 7.13; Ti 1.21 -4.25 7.10; Cu 2.72 -5.46 -5.77; Cu 5.76 -2.51 -5.69; Cu 2.64 0.50 -8.14; Cu -0.21 -2.42 -8.23; Al 4.78 -0.60 -7.16; Ti -5.66 0.32 6.51; Al -7.22 1.45 -4.53; Ti 4.89 -0.64 7.10; Ti -7.46 -0.23 4.39; Al 3.85 -3.55 -6.94; Al -5.28 1.33 -6.82; Cu -3.27 0.45 -8.14; Cu -0.32 3.55 -8.14; Al -1.27 5.52 -6.95; Ti 0.35 0.10 9.04; Al -0.89 1.10 -9.06; Ti -1.76 -2.07 9.09; Ti -0.31 2.81 9.28; Ti -6.04 2.93 7.05; Al 6.70 1.40 -7.09; Al 2.48 -2.86 -9.12; Ti 3.32 -0.81 9.33; Ti -4.43 -1.09 8.86; Ti -2.36 0.64 9.77; Ti 2.41 1.86 9.61; Al 0.99 -0.73 -10.08; Ti 7.52 -0.89 6.84; Ti -3.19 3.72 8.97; Ti 1.15 -2.81 9.76; Ti 5.16 1.35 8.84; Cu 5.94 -2.76 -8.05; Al 1.85 1.85 -10.06; Al -1.65 -1.54 -10.21; Al 7.80 -1.53 -6.81; Al 4.82 1.37 -9.25; Ti 3.90 -3.54 9.13; Al -4.46 -1.30 -9.63; Ti -5.49 1.38 9.08; Cu 3.36 -0.22 -10.34; Cu 0.35 -3.14 -10.45; Cu -3.07 0.45 -10.49; Ti -8.29 0.64 7.15; Cu -0.21 3.32 -10.46; Al -2.54 2.81 -10.32; Ti 1.85 -5.68 9.34; Al -5.06 1.96 -9.96; Al -1.73 5.30 -9.91; Al 5.24 -1.79 -10.07; Ti 6.10 -1.92 9.70; Cu 4.43 -4.20 -9.97; Cu 8.84 0.52 -8.23; Cu 7.82 -1.60 -9.25; Ti -7.42 -0.40 9.72; Al 7.54 0.71 -10.30"}, "notes_on_the_results": {"doubts": ["In r²SCAN, at the interface, the cell without the guest is magnetic, which may be an artefact."]}, "run_times": ["relaxations with the learned potential PET-MAD, which propose the guest's sites, 3 runs (96 to 150 atoms): 62 to 558 s each on 16 vCPUs (AMD EPYC, Intel Xeon).", "r²SCAN relaxation, 6 runs (96 to 150 atoms): 84 to 653 s each on 8 vCPUs (AMD EPYC, AMD EPYC 9755, Intel Xeon).", "r²SCAN single point, with a search for lower electronic states, in the DFT code (96 atoms): 375 s on 8 vCPUs (AMD EPYC).", "r²SCAN single point, with a search for lower electronic states, in the DFT code, 2 runs (96 to 150 atoms): 21 to 88 s each on one H200.", "PBEsol stresses of the perfect crystal, for its lattice, in the DFT code (6 atoms): 51 s on 16 vCPUs (AMD EPYC).", "PBEsol single point, with a search for lower electronic states, in the DFT code, 2 runs (96 atoms): 158 to 183 s each on 8 vCPUs (AMD EPYC).", "RPBE stresses of the perfect crystal, for its lattice, in the DFT code (6 atoms): 49 s on 16 vCPUs (AMD EPYC).", "RPBE single point, with a search for lower electronic states, in the DFT code, 2 runs (96 atoms): 138 to 227 s each on 8 vCPUs (AMD EPYC).", "r²SCAN relaxation, in which at least one calculation stopped for want of memory, 13 runs: 284 to 1,315 s each on 8 vCPUs (AMD EPYC, AMD EPYC 9755, Intel Xeon 6975P-C).", "r²SCAN relaxation, 24 runs (150 atoms): 26 to 128 s each on one H100.", "r²SCAN single point, with a search for lower electronic states, in the DFT code (150 atoms): 2,812 s on 16 vCPUs (AMD EPYC).", "r²SCAN single point, with a search for lower electronic states, in the DFT code, 8 runs (150 atoms): 761 to 2,592 s each on 32 vCPUs (AMD EPYC, Intel Xeon 6975P-C, Intel Xeon Platinum 8488C).", "r²SCAN single point, with a search for lower electronic states, in the DFT code, 9 runs (150 atoms): 53 to 173 s each on one H100.", "PBEsol single point, with a search for lower electronic states, in the DFT code, 4 runs (150 atoms): 25 to 85 s each on one H100.", "PBEsol single point, with a search for lower electronic states, in the DFT code (150 atoms): 480 s on 16 vCPUs (AMD EPYC).", "RPBE single point, with a search for lower electronic states, in the DFT code, 4 runs (150 atoms): 30 to 163 s each on one H100.", "RPBE single point, with a search for lower electronic states, in the DFT code (150 atoms): 1,180 s on 16 vCPUs (Intel Xeon).", "r²SCAN relaxation (150 atoms): 1,210 s on 16 vCPUs (AMD EPYC).", "PBEsol single point, with a search for lower electronic states, in the DFT code (150 atoms): 78 s on one H200.", "RPBE single point, with a search for lower electronic states, in the DFT code (150 atoms): 129 s on one H200."]}